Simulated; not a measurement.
{"material": "amorphous SiO₂/largely crystalline HfO₂ with an oxide layer of 50% Be and 50% P, at 3.6×10¹⁴ cations/cm²", "family": "thinner and thicker dipole layers between amorphous silica and largely crystalline hafnia", "design": {"dopant": "P", "codopant": "Be", "share": 50, "cations": 4}, "added_cations_1e14_per_cm2": {"Be": 1.81, "P": 1.81}, "method": "Learned potentials made this structure. NEP89 quenched the two films, and PET-MAD relaxed them, and then, with every mass set to 25 u, melted the middle of the stack at 5000 K, held it at 3200 K for 4.5 ps, cooled it to 1400 K in 9 ps and then to 100 K, and relaxed it. r²SCAN at 500 eV (PAW, Γ point, dipole correction) then relaxed it for up to 12 steps, towards 0.12 eV/Å. Atoms tagged 0 stayed where the potentials put them, and those tagged 2 moved as one body. The undoped stacks' and crystalline oxides' values were calculated beforehand in the DFT code, with the same PAW files. A threshold shift is the vacuum step of a blank, which is the same stack with a layer of HfO₂, less this stack's. In trials with P alone, at eight cations a cell, no chain of bonds joined the silica to the hafnia in 3 of 16 cells. The shift of such a cell is that of two separate faces with the oxide between them, and not of a bonded gate stack. The blank's layer has as many cations as this one. What HSE06 adds to the blank is taken from a blank with eight. No cell was tested for whether bonds still join the silica to the hafnia.", "check_against_measurements": "At this dose the method failed its check. With La, Al and Y, mean shifts from the blank were 0.165 V off, where predicting no shift gives 0.166, though the three came out in the measured order. From the stack with no layer, which wasn't the check's zero, they were 0.05 V off. The measured values were interpolated or scaled from other doses, and the other elements and quantities are unchecked at this one. No measured shift was compared for Be. No measured shift was compared for P.", "limits": "There is no silicon channel, gate metal or fixed charge, and the layer was put at the interface by hand. The potentials have no explicit long-range electrostatics. PET-MAD's energies favour large dipoles more than r²SCAN's do, so it probably exaggerates differences between layers. The slab's free faces can set its gap. The melt's height is fixed by an assumed volume for each oxide, which the added thickness mostly repeats.", "note": "This is one small glass. Its step scatters from glass to glass by 0.6 to 1.2 V, depending on the layer, so only the mean of many is a prediction. A state's shares are as the DFT code divides it among the atoms, and another division would give other shares.", "zero_of_the_shifts": "The blank only adds HfO₂ to HfO₂, which should shift nothing, yet its vacuum step lies 0.21 ± 0.05 V from that of the stack with no layer, for an unknown cause. So the zero of these shifts is unsure by about that much, and those from the blank were mostly more negative than the measured ones. This layer's mean shift is negative from the blank and positive from the stack with no layer, so the calculation doesn't show which way it moves a threshold.", "threshold_shift_of_all_cells_V": {"mean": -0.17, "standard_error": 0.089, "cells": 127, "mean_from_the_stack_with_no_layer": 0.041}, "r2SCAN": {"vacuum_step_hafnia_less_silica_eV": -0.716, "slab_gap_eV": 3.903, "highest_filled_state_shares": {"O": 0.95, "Si": 0.0, "Hf": 0.05, "Be": 0.0, "P": 0.0}, "lowest_empty_state_shares": {"O": 0.47, "Si": 0.01, "Hf": 0.52, "Be": 0.0, "P": 0.0}, "threshold_shift_V": -0.627, "largest_force_left_eV_per_angstrom": 0.119, "dopants": {"Be": {"effective_coordination_number": 3.41, "oxygen_bond_angstrom": 1.624, "share_of_its_oxygens_on_Si": 0.5, "share_of_its_oxygens_on_Hf": 0.75}, "P": {"effective_coordination_number": 3.98, "oxygen_bond_angstrom": 1.533, "share_of_its_oxygens_on_Si": 0.25, "share_of_its_oxygens_on_Hf": 0.62}}, "Si_O_Si_bridges": 42, "oxygens_on_one_Si": 12, "O_O_bonds": 0}, "structure_from_the_learned_potentials": {"cell_angstrom": [10.5, 10.5, 28.0], "elements": "O O O O O Si Si O Si Si Si O Si Si O O O Si O Si Si O O Si Si Si O O O O O Si O O O O O O O O Si O O O Si O O O O O O O O Si O O O Si Si O Si Si Si O Si O Si O O O O O Hf O O O Hf O Hf O O O O O O O Hf O O O Hf Hf O O O O Hf O O O O O O Hf Hf O Hf O Hf O O Hf O O Hf Hf O O Hf O Hf O Hf O Hf O Hf O O Hf O Hf O O Hf O O O O O O O Hf Hf O Be O O P P Be O O O O", "tags": "10101100000011110010110100110001001100111010000101011100101101001011011021122222121211221221222121211111111222211122211221121112221212122121121111111111111", "positions_angstrom": [[8.56, 7.527, 11.244], [6.463, 9.793, 5.476], [6.275, 7.673, 12.494], [7.145, 3.904, 5.857], [5.261, 3.92, 12.789], [9.466, 0.887, 9.303], [5.062, 9.721, 6.314], [4.737, 3.018, 6.4], [2.286, 0.317, 6.393], [1.471, 7.931, 7.662], [6.609, 5.971, 8.749], [3.157, 4.156, 8.13], [1.6, 7.209, 10.55], [9.397, 6.155, 11.615], [1.035, 7.89, 9.196], [6.479, 9.683, 14.646], [5.326, 6.929, 8.374], [5.747, 4.28, 6.591], [0.468, 6.608, 11.554], [3.699, 2.698, 7.589], [7.16, 0.201, 13.631], [4.577, 1.713, 11.389], [3.79, 0.089, 5.757], [4.96, 2.324, 12.811], [8.681, 3.822, 6.424], [6.807, 9.943, 8.743], [10.448, 10.367, 10.167], [2.086, 8.682, 11.132], [4.597, 8.189, 6.204], [6.177, 4.528, 8.142], [0.676, 4.201, 8.768], [3.543, 1.873, 10.173], [8.748, 3.639, 8.044], [8.982, 10.395, 5.537], [8.988, 5.658, 13.122], [6.46, 5.834, 10.364], [1.889, 9.407, 7.105], [8.011, 6.479, 8.028], [9.709, 2.343, 10.007], [7.833, 0.618, 9.322], [2.166, 4.41, 9.365], [4.516, 2.015, 8.808], [8.424, 0.839, 14.433], [9.978, 0.842, 7.753], [9.97, 1.032, 6.137], [5.452, 10.163, 7.853], [8.366, 7.775, 5.714], [2.634, 3.224, 10.405], [2.732, 6.909, 7.41], [9.938, 1.241, 16.563], [0.962, 0.732, 5.529], [1.059, 0.014, 12.543], [2.497, 0.624, 10.261], [9.324, 0.114, 15.55], [9.45, 2.54, 5.778], [2.49, 1.681, 7.267], [7.65, 9.893, 12.299], [7.912, 9.303, 6.055], [1.382, 10.147, 10.936], [6.589, 8.987, 10.07], [9.066, 6.73, 6.768], [7.284, 8.516, 11.489], [4.341, 6.862, 7.065], [4.889, 5.607, 6.16], [3.068, 3.513, 14.774], [9.337, 5.275, 6.087], [9.692, 3.836, 9.356], [10.442, 9.822, 14.706], [0.046, 7.358, 7.099], [2.36, 5.881, 9.958], [9.246, 4.951, 10.476], [7.828, 9.237, 7.688], [9.787, 9.483, 20.984], [7.172, 7.885, 18.207], [6.957, 4.099, 14.819], [0.399, 0.733, 20.705], [7.118, 7.732, 22.075], [5.967, 2.483, 22.514], [4.527, 2.481, 20.995], [3.159, 9.474, 22.457], [4.094, 1.191, 16.488], [0.714, 5.983, 22.52], [6.467, 4.493, 17.72], [5.967, 5.986, 22.514], [10.081, 6.76, 16.353], [7.169, 1.824, 17.691], [7.119, 4.233, 22.08], [3.157, 5.977, 22.468], [4.364, 9.493, 18.912], [0.4, 4.231, 20.708], [9.784, 2.483, 20.987], [9.067, 7.827, 18.066], [3.122, 0.731, 20.509], [5.647, 4.231, 20.699], [3.158, 2.473, 22.473], [1.171, 4.842, 17.043], [9.785, 5.983, 20.983], [2.171, 9.598, 17.665], [0.715, 2.48, 22.524], [3.672, 2.198, 13.871], [1.694, 2.006, 18.298], [9.174, 5.888, 18.754], [8.609, 9.693, 16.675], [0.603, 2.902, 17.049], [8.414, 5.274, 15.043], [2.141, 6.849, 15.951], [8.714, 0.72, 18.29], [5.648, 7.729, 20.689], [4.53, 5.979, 20.994], [3.124, 7.719, 20.509], [8.406, 2.486, 22.452], [2.811, 6.819, 13.894], [2.001, 2.55, 15.56], [4.409, 6.277, 18.809], [1.867, 7.728, 22.094], [1.865, 4.228, 22.1], [8.375, 4.233, 20.496], [5.056, 6.001, 14.116], [5.3, 5.911, 12.01], [8.374, 0.737, 20.495], [7.116, 0.733, 22.078], [4.517, 2.355, 18.799], [3.194, 7.987, 18.245], [8.406, 9.483, 22.445], [8.325, 4.133, 18.37], [2.454, 4.77, 14.066], [5.661, 7.923, 14.794], [3.122, 4.22, 20.516], [0.716, 9.48, 22.522], [4.532, 9.479, 20.986], [7.191, 6.669, 15.776], [1.867, 0.729, 22.096], [2.332, 10.434, 14.685], [0.403, 7.733, 20.7], [3.16, 0.653, 18.347], [5.967, 9.483, 22.508], [8.407, 5.987, 22.447], [9.207, 4.049, 16.538], [8.377, 7.731, 20.493], [4.725, 7.717, 16.642], [3.49, 6.54, 12.005], [5.645, 0.733, 20.693], [5.415, 2.651, 17.152], [5.958, 6.517, 17.63], [1.373, 8.254, 13.654], [3.084, 1.147, 15.25], [3.937, 8.367, 14.133], [4.451, 3.866, 15.619], [1.263, 9.742, 13.895], [1.014, 6.357, 16.859], [5.521, 4.505, 14.47], [9.591, 2.534, 18.772], [6.19, 1.457, 13.339], [9.68, 9.522, 18.908], [1.207, 7.075, 18.205]]}, "structure_after_r2SCAN": {"cell_angstrom": [10.5, 10.5, 28.0], "elements": "O O O O O Si Si O Si Si Si O Si Si O O O Si O Si Si O O Si Si Si O O O O O Si O O O O O O O O Si O O O Si O O O O O O O O Si O O O Si Si O Si Si Si O Si O Si O O O O O Hf O O O Hf O Hf O O O O O O O Hf O O O Hf Hf O O O O Hf O O O O O O Hf Hf O Hf O Hf O O Hf O O Hf Hf O O Hf O Hf O Hf O Hf O Hf O O Hf O Hf O O Hf O O O O O O O Hf Hf O Be O O P P Be O O O O", "tags": "10101100000011110010110100110001001100111010000101011100101101001011011021122222121211221221222121211111111222211122211221121112221212122121121111111111111", "positions_angstrom": [[8.723, 7.627, 11.128], [6.463, 9.793, 5.476], [6.487, 7.822, 12.44], [7.145, 3.904, 5.857], [5.443, 4.144, 12.652], [9.472, 0.906, 9.304], [5.062, 9.721, 6.314], [4.737, 3.018, 6.4], [2.286, 0.317, 6.393], [1.471, 7.931, 7.662], [6.609, 5.971, 8.749], [3.157, 4.156, 8.13], [1.744, 7.238, 10.577], [9.508, 6.233, 11.525], [1.115, 7.877, 9.211], [6.749, 9.983, 14.46], [5.326, 6.929, 8.374], [5.747, 4.28, 6.591], [0.587, 6.642, 11.57], [3.699, 2.698, 7.589], [7.456, 0.456, 13.417], [4.651, 1.841, 11.361], [3.79, 0.089, 5.757], [5.19, 2.538, 12.689], [8.681, 3.822, 6.424], [6.807, 9.943, 8.743], [10.491, 10.418, 10.162], [2.112, 8.76, 11.128], [4.597, 8.189, 6.204], [6.177, 4.528, 8.142], [0.676, 4.201, 8.768], [3.575, 1.914, 10.18], [8.748, 3.639, 8.044], [8.982, 10.395, 5.537], [9.053, 5.73, 13.006], [6.568, 5.885, 10.35], [1.889, 9.407, 7.105], [8.011, 6.479, 8.028], [9.69, 2.366, 10.011], [7.84, 0.627, 9.305], [2.167, 4.412, 9.362], [4.516, 2.015, 8.808], [8.743, 1.13, 14.157], [9.978, 0.842, 7.753], [9.97, 1.032, 6.137], [5.452, 10.163, 7.853], [8.366, 7.775, 5.714], [2.628, 3.235, 10.406], [2.732, 6.909, 7.41], [10.241, 1.706, 16.359], [0.962, 0.732, 5.529], [1.186, 0.189, 12.511], [2.57, 0.646, 10.231], [9.574, 0.555, 15.416], [9.45, 2.54, 5.778], [2.49, 1.681, 7.267], [7.906, 10.043, 12.13], [7.912, 9.303, 6.055], [1.429, 10.22, 10.925], [6.625, 8.997, 10.059], [9.066, 6.73, 6.768], [7.477, 8.634, 11.415], [4.341, 6.862, 7.065], [4.889, 5.607, 6.16], [3.284, 3.783, 14.664], [9.337, 5.275, 6.087], [9.698, 3.849, 9.347], [10.723, 10.13, 14.765], [0.046, 7.358, 7.099], [2.417, 5.867, 9.955], [9.307, 5.016, 10.424], [7.828, 9.237, 7.688], [10.309, 9.865, 20.832], [7.698, 8.151, 17.969], [7.029, 4.179, 14.842], [0.922, 1.116, 20.553], [7.641, 8.115, 21.923], [6.489, 2.865, 22.362], [5.05, 2.864, 20.843], [3.681, 9.857, 22.305], [4.499, 1.534, 16.323], [1.237, 6.366, 22.368], [6.878, 4.898, 17.552], [6.49, 6.369, 22.362], [10.582, 7.251, 16.376], [7.618, 2.363, 17.642], [7.642, 4.616, 21.928], [3.68, 6.36, 22.316], [4.871, 9.878, 18.754], [0.923, 4.614, 20.556], [10.307, 2.866, 20.835], [9.582, 8.12, 18.089], [3.644, 1.114, 20.357], [6.17, 4.614, 20.547], [3.681, 2.856, 22.321], [1.539, 5.182, 16.941], [10.308, 6.366, 20.831], [2.628, 9.959, 17.561], [1.238, 2.863, 22.372], [3.972, 2.456, 13.816], [2.144, 2.352, 18.15], [9.709, 6.187, 18.665], [8.768, 10.273, 16.572], [0.99, 3.246, 16.97], [8.519, 5.367, 14.901], [2.604, 7.147, 15.902], [9.104, 1.105, 18.151], [6.171, 8.112, 20.537], [5.052, 6.362, 20.842], [3.647, 8.102, 20.357], [8.928, 2.869, 22.3], [3.006, 7.091, 13.826], [2.264, 2.778, 15.426], [4.903, 6.67, 18.672], [2.39, 8.111, 21.942], [2.388, 4.61, 21.948], [8.897, 4.615, 20.343], [5.214, 6.234, 14.014], [5.384, 6.114, 11.939], [8.897, 1.12, 20.343], [7.638, 1.116, 21.926], [5.003, 2.73, 18.624], [3.679, 8.367, 18.12], [8.929, 9.866, 22.293], [8.708, 4.463, 18.257], [2.639, 5.014, 13.928], [5.924, 8.219, 14.597], [3.645, 4.603, 20.364], [1.239, 9.863, 22.37], [5.054, 9.862, 20.834], [7.42, 6.889, 15.49], [2.39, 1.112, 21.944], [2.628, 10.702, 14.562], [0.925, 8.116, 20.548], [3.633, 1.024, 18.203], [6.49, 9.865, 22.356], [8.929, 6.369, 22.295], [9.532, 4.461, 16.389], [8.9, 8.113, 20.341], [5.118, 8.104, 16.483], [3.576, 6.776, 11.87], [6.168, 1.116, 20.541], [5.832, 3.044, 16.949], [6.382, 6.887, 17.428], [1.56, 8.5, 13.699], [3.414, 1.419, 15.131], [4.188, 8.613, 13.929], [4.603, 4.216, 15.549], [1.489, 10.002, 13.89], [1.466, 6.709, 16.835], [5.65, 4.763, 14.428], [10.055, 2.916, 18.626], [6.501, 1.712, 13.073], [10.143, 9.926, 18.74], [1.765, 7.353, 18.191]]}, "run_times": ["melt and quench of 2 cells with the learned potential PET-MAD, 64 runs (155 atoms): 3,953 to 5,178 s each on 4 vCPUs (AMD EPYC).", "r²SCAN relaxation, 128 runs (155 atoms): 99 to 904 s each on 16 vCPUs (AMD EPYC, Intel Xeon).", "HSE06 single point, 3 runs (155 atoms): 358 to 512 s each on 16 vCPUs (AMD EPYC)."]}